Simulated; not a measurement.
{"material": "amorphous SiO₂/largely crystalline HfO₂ with an oxide layer of 75% Dy and 25% Rb", "family": "dipole layers between amorphous silica and largely crystalline hafnia", "design": {"dopant": "Rb", "codopant": "Dy", "share": 75}, "added_cations_1e14_per_cm2": {"Dy": 5.44, "Rb": 1.81}, "method": "Learned potentials made this structure. NEP89 quenched the two films, and PET-MAD relaxed them, and then, with every mass set to 25 u, melted the middle of the stack at 5000 K, held it at 3200 K for 4.5 ps, cooled it to 1400 K in 9 ps and then to 100 K, and relaxed it. r²SCAN in our DFT code at 500 eV (PAW, Γ point, dipole correction) then relaxed it for up to 12 steps, towards 0.12 eV/Å. Atoms tagged 0 stayed where the potentials put them, and those tagged 2 moved as one body. The undoped stacks' and crystalline oxides' values were calculated beforehand in our DFT code, with the same PAW files. A threshold shift is the vacuum step of a blank, which is the same stack with a layer of HfO₂, less this stack's. The learned potential is poor for open 4f shells, so it melted Y in place of Dy, and only the DFT relaxation tells the two apart. There Dy is trivalent, with its 4f electrons held in the core, so their levels are left out of the gap.", "check_against_measurements": "This method missed its check: for six elements, differences between mean shifts were 0.32 V off, where 0.25 was allowed and predicting no change gives 0.44. That supports a large change's direction, and not its size. The other quantities are unchecked. Measured with Dy alone, in other stacks: about −0.25 V from a 1 nm cap, of which an unknown share reached the interface (Van Elshocht et al., Journal of Vacuum Science and Technology B 27, 209, 2009). No measured shift was compared for Rb.", "limits": "There is no silicon channel, gate metal or fixed charge, and the layer was put at the interface by hand. The potentials have no explicit long-range electrostatics. PET-MAD's energies favour large dipoles more than r²SCAN's do, so it probably exaggerates differences between layers. The slab's free faces can set its gap. The melt's height is fixed by an assumed volume for each oxide, which the added thickness mostly repeats.", "note": "This is one small glass. Its step scatters from glass to glass by 0.6 to 1.2 V, depending on the layer, so only the mean of many is a prediction. A state's shares are as our DFT code divides it among the atoms, and another division would give other shares.", "caution": "Some of these results are doubtful; see the notes after them.", "zero_of_the_shifts": "The blank only adds HfO₂ to HfO₂, which should shift nothing, yet its vacuum step lies 0.26 ± 0.05 V from that of the stack with no layer, for an unknown cause. So the zero of these shifts is unsure by about that much, and those from the blank were mostly more negative than the measured ones.", "threshold_shift_of_all_cells_V": {"mean": -0.789, "standard_error": 0.092, "cells": 127, "mean_from_the_stack_with_no_layer": -0.521}, "r2SCAN": {"vacuum_step_hafnia_less_silica_eV": -1.995, "slab_gap_eV": 3.736, "highest_filled_state_shares": {"Si": 0.04, "O": 0.95, "Hf": 0.0, "Rb": 0.0, "Dy": 0.01}, "lowest_empty_state_shares": {"Si": 0.0, "O": 0.4, "Hf": 0.6, "Rb": 0.0, "Dy": 0.0}, "threshold_shift_V": 1.374, "largest_force_left_eV_per_angstrom": 0.116, "dopants": {"Dy": {"effective_coordination_number": 5.71, "oxygen_bond_angstrom": 2.259, "share_of_its_oxygens_on_Si": 0.46, "share_of_its_oxygens_on_Hf": 0.61}, "Rb": {"effective_coordination_number": 4.46, "oxygen_bond_angstrom": 2.828, "share_of_its_oxygens_on_Si": 1.0, "share_of_its_oxygens_on_Hf": 0.0}}, "Si_O_Si_bridges": 40, "oxygens_on_one_Si": 16, "O_O_bonds": 0}, "structure_from_the_learned_potentials": {"cell_angstrom": [10.5, 10.5, 30.0], "elements": "Si O O Si Si O O O O Si O O O Si O Si O Si O O O O Si O Si Si Si Si O O Si O O O Si Si Si Si O O O O Si O O O Si O O O O O O O O Si O O O O O O O O O Si O Si O Si O Si O O O Hf O O Hf O Hf Hf Hf O O Hf Hf O Hf O O O Hf O Hf O O O O O Hf Hf O O Hf O Hf O O O O O O Hf Hf O O Hf O O O O O Hf O Hf O O O Hf O Hf O O O Hf Hf O O Hf O O O O Rb O O Dy Dy Dy O O Dy O O Dy Dy O O O O Rb", "tags": "011110101110101011011100011100110011010010000101001111111101111000100001212211212121211222211211112122212211112111122122121122222212211212112121111111111111111111", "positions_angstrom": [[6.169, 8.598, 8.801], [0.511, 1.115, 12.534], [9.926, 3.182, 10.013], [9.511, 0.961, 12.059], [8.02, 6.218, 11.813], [3.147, 6.063, 7.042], [3.254, 6.696, 14.771], [7.966, 6.501, 6.299], [5.274, 8.155, 10.074], [3.505, 0.481, 16.32], [8.897, 5.966, 16.484], [3.481, 0.656, 8.462], [6.434, 6.226, 12.042], [1.668, 5.991, 7.732], [4.655, 8.669, 12.585], [1.436, 3.488, 6.433], [7.446, 8.718, 14.728], [8.611, 9.809, 14.428], [7.749, 8.847, 8.993], [1.88, 5.652, 16.609], [5.04, 1.319, 10.459], [0.777, 6.829, 11.75], [9.06, 3.06, 6.779], [9.16, 4.525, 7.423], [2.323, 1.757, 8.65], [9.419, 3.682, 11.462], [5.078, 5.187, 12.04], [1.32, 7.614, 10.409], [2.502, 4.258, 5.42], [5.231, 5.897, 5.642], [9.004, 8.007, 9.603], [8.319, 4.812, 11.098], [0.892, 1.212, 9.171], [1.892, 6.64, 9.212], [4.151, 7.959, 11.244], [9.348, 1.658, 16.226], [6.396, 6.218, 6.786], [0.056, 5.955, 12.914], [6.425, 4.864, 7.723], [9.197, 1.808, 7.812], [2.269, 4.05, 14.431], [5.918, 7.503, 7.642], [6.14, 3.351, 7.146], [2.119, 2.193, 7.097], [5.834, 2.175, 8.216], [2.967, 2.809, 9.738], [3.899, 4.96, 6.07], [2.649, 8.452, 10.804], [10.445, 3.09, 5.838], [4.702, 3.563, 6.397], [0.705, 6.187, 14.409], [3.481, 2.16, 12.358], [0.074, 4.406, 12.382], [8.756, 2.445, 12.279], [4.004, 6.336, 11.572], [4.053, 2.568, 10.95], [5.008, 3.915, 11.064], [9.208, 0.722, 10.422], [7.493, 2.953, 6.264], [5.084, 4.96, 13.612], [8.408, 7.532, 11.012], [0.044, 8.516, 9.875], [8.311, 0.704, 15.321], [9.209, 6.753, 8.63], [0.376, 6.528, 6.812], [5.028, 0.92, 8.88], [8.969, 6.314, 13.139], [9.854, 1.72, 9.295], [5.696, 10.062, 8.38], [9.309, 6.097, 7.182], [1.32, 4.409, 7.793], [2.172, 5.514, 14.958], [7.267, 10.146, 22.762], [7.066, 3.452, 18.899], [2.013, 2.41, 24.528], [5.517, 3.782, 23.052], [2.331, 0.482, 17.544], [0.229, 6.349, 18.514], [3.769, 6.365, 24.155], [2.224, 8.802, 21.001], [2.017, 3.78, 23.055], [0.735, 10.096, 16.228], [9.016, 9.032, 23.055], [9.246, 1.075, 20.208], [5.52, 5.22, 24.579], [7.444, 2.231, 20.42], [0.175, 7.402, 20.391], [7.266, 7.62, 22.571], [0.269, 6.367, 24.155], [0.264, 7.619, 22.571], [9.017, 7.661, 24.528], [7.0, 0.62, 19.243], [2.206, 10.026, 19.368], [5.519, 10.47, 24.578], [3.59, 2.348, 20.479], [0.304, 1.55, 15.475], [9.011, 6.276, 20.447], [0.267, 3.507, 18.789], [2.014, 7.66, 24.53], [8.745, 3.043, 16.663], [2.016, 9.031, 23.056], [7.269, 6.366, 24.154], [3.762, 7.619, 22.572], [2.491, 10.318, 15.164], [0.267, 1.117, 24.153], [0.267, 10.144, 22.765], [0.204, 2.459, 20.446], [8.964, 3.518, 20.925], [5.525, 8.735, 20.791], [9.424, 8.564, 17.304], [0.263, 2.368, 22.569], [5.508, 7.142, 16.142], [7.19, 8.646, 18.723], [0.101, 6.998, 16.638], [5.466, 9.849, 18.938], [9.017, 10.47, 24.578], [3.76, 2.368, 22.569], [7.28, 7.292, 20.407], [0.269, 4.896, 22.766], [2.018, 10.469, 24.579], [2.003, 3.617, 20.919], [5.514, 2.411, 24.524], [1.954, 6.347, 20.466], [3.761, 7.315, 20.494], [2.02, 5.218, 24.58], [3.767, 1.117, 24.153], [9.014, 2.411, 24.524], [3.767, 4.895, 22.765], [5.515, 7.661, 24.527], [9.017, 3.782, 23.053], [9.756, 0.634, 17.498], [7.268, 1.118, 24.151], [3.766, 10.144, 22.765], [1.788, 1.168, 20.373], [3.983, 6.07, 18.715], [5.516, 9.032, 23.054], [5.514, 4.754, 19.329], [7.262, 2.371, 22.568], [5.508, 3.264, 20.912], [8.912, 9.915, 18.981], [9.018, 5.22, 24.578], [8.853, 8.793, 20.813], [7.268, 4.897, 22.763], [3.696, 8.614, 18.887], [6.107, 3.346, 15.631], [4.175, 0.577, 19.799], [6.984, 6.048, 18.654], [7.475, 7.563, 16.755], [5.289, 7.174, 14.01], [8.89, 4.632, 18.28], [1.601, 8.385, 16.861], [3.916, 1.825, 15.603], [2.058, 1.955, 13.954], [0.361, 9.217, 19.315], [3.872, 3.5, 18.886], [3.565, 7.385, 16.932], [1.998, 4.85, 18.818], [4.739, 10.085, 16.983], [5.521, 6.106, 20.824], [10.095, 9.234, 14.823], [8.618, 10.335, 12.867], [5.783, 0.604, 13.096]]}, "structure_after_r2SCAN": {"cell_angstrom": [10.5, 10.5, 30.0], "elements": "Si O O Si Si O O O O Si O O O Si O Si O Si O O O O Si O Si Si Si Si O O Si O O O Si Si Si Si O O O O Si O O O Si O O O O O O O O Si O O O O O O O O O Si O Si O Si O Si O O O Hf O O Hf O Hf Hf Hf O O Hf Hf O Hf O O O Hf O Hf O O O O O Hf Hf O O Hf O Hf O O O O O O Hf Hf O O Hf O O O O O Hf O Hf O O O Hf O Hf O O O Hf Hf O O Hf O O O O Rb O O Dy Dy Dy O O Dy O O Dy Dy O O O O Rb", "tags": "011110101110101011011100011100110011010010000101001111111101111000100001212211212121211222211211112122212211112111122122121122222212211212112121111111111111111111", "positions_angstrom": [[6.169, 8.598, 8.801], [0.355, 1.094, 12.528], [9.912, 3.181, 10.006], [9.365, 0.961, 12.017], [7.94, 6.216, 11.766], [3.147, 6.063, 7.042], [3.1, 6.687, 14.7], [7.966, 6.501, 6.299], [5.255, 8.167, 10.066], [3.27, 0.504, 16.274], [8.7, 5.97, 16.393], [3.481, 0.656, 8.462], [6.363, 6.219, 12.021], [1.668, 5.991, 7.732], [4.562, 8.698, 12.559], [1.436, 3.488, 6.433], [7.23, 8.728, 14.666], [8.39, 9.818, 14.348], [7.749, 8.847, 8.993], [1.71, 5.671, 16.549], [5.009, 1.33, 10.462], [0.728, 6.809, 11.717], [9.06, 3.06, 6.779], [9.16, 4.525, 7.423], [2.323, 1.757, 8.65], [9.333, 3.685, 11.422], [5.002, 5.205, 11.998], [1.288, 7.616, 10.391], [2.502, 4.258, 5.42], [5.231, 5.897, 5.642], [8.992, 8.007, 9.594], [8.25, 4.823, 11.031], [0.892, 1.212, 9.171], [1.892, 6.64, 9.212], [4.101, 7.99, 11.202], [9.126, 1.675, 16.131], [6.396, 6.218, 6.786], [-0.045, 5.958, 12.86], [6.425, 4.864, 7.723], [9.197, 1.808, 7.812], [2.097, 4.062, 14.379], [5.918, 7.503, 7.642], [6.14, 3.351, 7.146], [2.119, 2.193, 7.097], [5.834, 2.175, 8.216], [2.952, 2.832, 9.711], [3.899, 4.96, 6.07], [2.6, 8.479, 10.781], [10.445, 3.09, 5.838], [4.702, 3.563, 6.397], [0.558, 6.213, 14.372], [3.387, 2.192, 12.327], [-0.03, 4.399, 12.367], [8.631, 2.455, 12.218], [3.945, 6.367, 11.531], [4.014, 2.58, 10.932], [4.961, 3.927, 11.036], [9.154, 0.717, 10.379], [7.493, 2.953, 6.264], [4.959, 4.977, 13.568], [8.36, 7.528, 10.986], [0.019, 8.527, 9.873], [8.086, 0.726, 15.222], [9.209, 6.753, 8.63], [0.376, 6.528, 6.812], [5.028, 0.92, 8.88], [8.875, 6.308, 13.097], [9.854, 1.72, 9.295], [5.696, 10.062, 8.38], [9.309, 6.097, 7.182], [1.32, 4.409, 7.793], [2.011, 5.52, 14.903], [7.015, 10.094, 22.672], [6.841, 3.442, 18.818], [1.761, 2.358, 24.438], [5.265, 3.73, 22.963], [2.087, 0.492, 17.484], [0.02, 6.347, 18.426], [3.517, 6.313, 24.065], [1.964, 8.761, 20.911], [1.765, 3.728, 22.965], [0.51, 10.123, 16.124], [8.764, 8.98, 22.965], [9.012, 1.076, 20.08], [5.268, 5.168, 24.489], [7.204, 2.218, 20.326], [-0.048, 7.39, 20.287], [7.014, 7.568, 22.481], [0.017, 6.315, 24.065], [0.012, 7.567, 22.481], [8.765, 7.609, 24.438], [6.751, 0.601, 19.179], [1.966, 10.015, 19.294], [5.267, 10.418, 24.488], [3.347, 2.33, 20.389], [0.089, 1.585, 15.399], [8.781, 6.269, 20.347], [0.028, 3.506, 18.704], [1.762, 7.608, 24.44], [8.52, 3.057, 16.579], [1.764, 8.979, 22.967], [7.017, 6.314, 24.064], [3.51, 7.567, 22.482], [2.281, 10.364, 15.089], [0.015, 1.065, 24.063], [0.015, 10.092, 22.675], [-0.038, 2.454, 20.351], [8.722, 3.494, 20.847], [5.279, 8.704, 20.7], [9.208, 8.557, 17.238], [0.011, 2.316, 22.479], [5.3, 7.14, 16.098], [6.946, 8.639, 18.629], [-0.099, 7.004, 16.548], [5.225, 9.834, 18.86], [8.765, 10.418, 24.489], [3.508, 2.316, 22.479], [7.047, 7.272, 20.309], [0.017, 4.844, 22.676], [1.766, 10.417, 24.489], [1.76, 3.599, 20.826], [5.262, 2.36, 24.434], [1.722, 6.314, 20.383], [3.523, 7.285, 20.406], [1.768, 5.166, 24.49], [3.515, 1.066, 24.063], [8.762, 2.36, 24.434], [3.515, 4.843, 22.675], [5.263, 7.609, 24.437], [8.765, 3.73, 22.963], [9.511, 0.632, 17.393], [7.016, 1.066, 24.062], [3.514, 10.092, 22.675], [1.544, 1.16, 20.281], [3.761, 6.068, 18.638], [5.264, 8.98, 22.964], [5.283, 4.742, 19.247], [7.01, 2.319, 22.478], [5.268, 3.244, 20.828], [8.677, 9.904, 18.883], [8.766, 5.168, 24.489], [8.608, 8.774, 20.72], [7.016, 4.845, 22.673], [3.448, 8.603, 18.815], [5.9, 3.37, 15.526], [3.932, 0.554, 19.73], [6.758, 6.042, 18.564], [7.268, 7.556, 16.683], [5.134, 7.176, 13.962], [8.663, 4.628, 18.176], [1.38, 8.402, 16.731], [3.698, 1.868, 15.614], [1.895, 1.964, 13.879], [0.125, 9.214, 19.231], [3.642, 3.487, 18.811], [3.357, 7.402, 16.862], [1.772, 4.832, 18.73], [4.476, 10.059, 16.916], [5.29, 6.074, 20.749], [9.863, 9.234, 14.756], [8.429, 10.347, 12.792], [5.59, 0.6, 13.148]]}, "notes_on_the_results": {"known_limit": "Where our DFT code holds a lanthanide's 4f shell in the core, it uses pslibrary's PAW files with an added f projector. That projector was set by agreement with VASP, so a repeat in VASP isn't wholly independent. "}, "run_times": ["melt and quench of 2 cells with the learned potential PET-MAD, 64 runs (162 atoms): 2,013 to 7,165 s each on 4 vCPUs (AMD EPYC, Intel Xeon).", "r²SCAN relaxation in our DFT code, 127 runs (162 atoms): 134 to 1,082 s each on 16 vCPUs (AMD EPYC, Intel Xeon).", "HSE06 single point in our DFT code, 4 runs (162 atoms): 441 to 840 s each on 16 vCPUs (AMD EPYC, Intel Xeon)."]}